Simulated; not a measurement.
{"formula": "Sr6YAl(BO3)6", "space_group": "R-3", "property": "point defect", "of": {"defect": "Be on B's site"}, "method": {"name": "r²SCAN supercell at one k-point, searched from several starting structures in PBEsol, corrected for its size, and set against HSE06's band edges", "program": "VASP 6.6.1, with our DFT code for the band edges and the permittivity, and pydefect 0.10.1 for the correction", "known_error": "Twenty-four acceptors' levels were 0.26 eV from measured ones on average, and mostly too deep; formation energies were 0.5 eV off for Schottky and Frenkel pairs, nearly all in halides, and a like calculation of neutral oxygen vacancies was 0.8 eV off."}, "notes": ["Charges from +1 to −1 were calculated, in a supercell of 128 atoms whose images lie 12.2 Å apart. There, at one mean-value k-point, away from Γ, VASP relaxed nine defect structures with PBEsol, and then, with r²SCAN, the best at each charge that the defect held. A relaxation stops, often at its first step in the second functional, once it is predicted to gain under 4 meV more in the first or 8 meV in the second, and that gain is counted. One that runs out of steps may have up to 50 meV left. The size correction (after Kumagai and Oba) uses a static permittivity of 10.1 to 10.4 by axis.", "The remaining notes are on the crystal's structure and ground state.", "The gap in r²SCAN is typically 20 to 30% too narrow, by our tests."], "caution": "Some of these results are doubtful; see the notes after them.", "structure": {"cell": {"a": 12.164, "c": 9.089}, "sites": [["Sr", "18f", 0.042, 0.4725, 0.3045], ["Y", "3a", 0, 0, 0], ["Al", "3b", 0, 0, 0.5], ["B", "18f", 0.0573, 0.1901, 0.244], ["O", "18f", 0.0088, 0.2633, 0.195], ["O", "18f", 0.0312, 0.8701, 0.151], ["O", "18f", 0.0413, 0.1494, 0.3884]], "relaxed_in": "r²SCAN", "starting_structure": "a calculated one from the Materials Cloud three-dimensional crystals database, as copied in the data set Massive Atomic Diversity"}, "values": {"host_band_gap_eV": 6.82, "stable_charges": [1, 0, -1], "transition_levels": [{"charges": "+1/0", "above_valence_band_eV": 1.11, "below_conduction_band_eV": 5.71}, {"charges": "0/-1", "above_valence_band_eV": 1.4, "below_conduction_band_eV": 5.43}], "formation_energy_with_fermi_level_at_valence_band_top_eV": {"+1": 1.05, "0": 2.16, "-1": 3.56}, "formation_energy_with_fermi_level_in_mid_gap_eV": 0.15, "growth_for_these_energies": {"favours_the_defect": "most", "chemical_potentials_from_elements_at_0_K_eV": {"Be": -4.86, "B": -5.57}, "in_equilibrium_with": ["O₂ gas at 1000 K and 1 bar", "solid Sr₃(BO₃)₂ from the Materials Project", "solid BeO from the Materials Project", "solid YAlO₃ from the Materials Project"]}, "unpaired_electrons": {"+1": 0, "0": 1, "-1": 0}, "capture_of_a_carrier": {"charge_before": 0, "captures": "electron", "zero_phonon_line_eV": 5.43, "relaxation_energy_eV": 1.27, "mean_phonon_energy_meV": 67, "huang_rhys_factor": 19.0, "classical_barrier_to_nonradiative_capture_eV": 3.42, "emission_peak_if_radiative_eV": 4.16, "emission_width_at_300_K_eV": 0.74}}, "ground_state": {"method": "r²SCAN", "program": "our DFT code", "energy_above_hull_meV_per_atom": 0, "magnetic_order": "none"}, "notes_on_the_results": {"notes": ["Aligned by the mean electrostatic potential, HSE06's valence-band top lies 0.85 eV below r²SCAN's, and its conduction-band bottom 0.22 eV above r²SCAN's, whose gap is 5.75 eV with the supercell's settings. Unless it is said below, a deep level stays put while those edges move, so its depth changes by that edge's shift.", "At a charge of −1, it has 3 O at 1.51 to 1.56 Å, where B had 3 O at 1.38 Å. At a charge of 0, with one unpaired electron and 85% of the atoms' spin on two O, it has 3 O at 1.47 to 1.53 Å, where B had 3 O at 1.38 Å. At a charge of +1, it has 4 O at 1.52 to 1.68 Å, where B had 3 O at 1.38 Å, and lies 0.7 Å off the site, and two O have formed a bond of 1.53 Å.", "At a charge of 0 the defect can capture an electron from the conduction-band bottom, which frees 5.43 eV. The atoms then move, by 2.9 amu^½ Å in mass-weighted distance, and give 1.27 eV to phonons, so the emission peaks at 4.16 eV. Of that relaxation, 0.40 eV is the correction for the cell's size, mostly for the ions' polarisation beyond it. The motion and its forces are only those within the cell. By the forces that set off that motion, the phonons' mean energy is 67 meV, and so the Huang–Rhys factor is 19. That makes the band 0.68 eV wide at half its height in the cold, and 0.74 eV at 300 K. The two states' parabolas cross 3.4 eV up, which is the classical barrier to capture without light. Any error in HSE06's gap passes into these energies. Stiff modes rule the phonons' mean energy, so the Huang–Rhys factor is a lower bound. The electron is taken from its band's edge, though by this method it first traps itself in this crystal, by 1.00 eV, which would lower the zero-phonon line by as much. In our tests in GaN, this method's emission peaks were 0.15 to 0.9 eV too low.", "O₂ is taken as no richer than at 1000 K and 1 bar, and all else is at 0 K. With the Fermi level less than 3.26 eV below the conduction-band bottom its energy is below zero, so it would form until it had pushed the Fermi level back.", "By this method, the last hole at a charge of +1 is bound hardly more deeply, if at all, than one that traps itself in the perfect crystal, which gains 0.98 eV with its self-interaction avoided. So it may belong or pass to the host, and that charge may not be stable. This Be has no valence electron left to give once the defect's charge is −1, so at +1 the further holes are on the host's atoms. Only the nearest neighbours are listed, so longer bonds may be left out. HSE06 often makes so wide a gap too narrow, by a few tenths of an eV or, in the widest, by over 2 eV, so levels may lie further from one edge or both than is given, and one just inside the true gap may be missed. The edges' error also passes into the formation energies of charged states, and of those with a shallow or localised carrier."]}, "run_times": {"this_property": ["Our DFT code, r²SCAN single point (32 atoms, 3×3×3 k-mesh): 13 s on 4 vCPUs (AMD EPYC).", "Our DFT code, HSE06 single point with band energies (32 atoms, 3×3×3 k-mesh, bands at 1 k-point): 1.7 min on 16 vCPUs (Intel Xeon).", "Our DFT code, r²SCAN single point with band energies (32 atoms, 4×4×4 k-mesh, bands at 4 k-points): 12 s on 16 vCPUs (Intel Xeon).", "Our DFT code, r²SCAN DFPT Γ-point phonons, permittivity and Born charges with their ground state (32 atoms, 3×3×3 k-mesh, further k-points of its own for the field's response): 59 s on 16 vCPUs (AMD EPYC).", "pydefect, finite-size charge corrections, 10 runs: 2 to 3 s each on 4 vCPUs, summing to 21 s.", "Its runs, timed or not, include those on the perfect crystal, and any on an element, but not those behind its hull of competing phases."]}}